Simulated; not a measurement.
{"formula": "LaMgGe2", "space_group": "I4_1/amd", "property": "plasma frequency and Fermi velocity", "method": {"name": "r²SCAN", "program": "The DFT code and BoltzTraP2 26.3.1", "known_error": "In our tests on 28 metals, its plasma frequencies missed the measured ones by 13% in the median and were mostly too high, most of all in the magnets Fe and FeSn, at 1.7 and 2.6 times the measured."}, "notes": ["BoltzTraP2 interpolated the bands from 2658 irreducible k-points. The sums over the Fermi surface are at 300 K, without spin–orbit coupling. The plasma frequency is Drude's, unscreened. All electrons are taken to have one mean free path λ, which isn't calculated. Correlations that make electrons heavier are left out."], "structure": {"origin_choice": 2, "cell": {"a": 4.4, "c": 37.871}, "sites": [["La", "8e", 0, 0.25, 0.2985], ["Mg", "8e", 0, 0.25, 0.1251], ["Ge", "8e", 0, 0.25, 0.7647], ["Ge", "8e", 0, 0.25, 0.829]], "relaxed_in": "r²SCAN", "starting_structure": "a calculated one, made by putting other elements into a structure from the Materials Project or the Crystallography Open Database and relaxing it with the learned potential PET-OMat"}, "values": {"plasma_frequency_eV": 3.03, "rms_fermi_velocity_1e5_m_per_s": 5.91, "resistivity_times_mean_free_path_1e-16_ohm_m2": 33.6, "lowest_plasma_frequency_eV": 2.06, "highest_plasma_frequency_eV": 3.41, "resistivity_times_mean_free_path_along_best_axis_1e-16_ohm_m2": 27.5, "resistivity_times_mean_free_path_along_worst_axis_1e-16_ohm_m2": 60.9}, "ground_state": {"method": "r²SCAN", "program": "dft", "energy_above_hull_meV_per_atom": 9, "magnetic_order": "none"}, "notes_on_the_results": {"notes": ["The plasma frequency is 3.41 eV in the ab plane and 2.06 along c, with a root mean square of 3.03. On their own k-mesh, these sums have 0.23 states per eV and atom at the Fermi level.", "The resistivity times λ is 27.5 × 10⁻¹⁶ Ω m² in the ab plane and 60.9 along c, with a harmonic mean of 33.6."]}, "run_times": {"this_property": ["r²SCAN single point with band energies, 12 runs (16 atoms, 243 k-points): from 14 s (bands at 35 k-points) to 96 s (bands at 1,329 k-points) on 16 vCPUs (AMD EPYC), summing to 8.7 min.", "BoltzTraP2, band interpolation and Boltzmann transport, 6 runs (16 atoms, 6 bands): from 4 s (35 irreducible k-points) to 71 s (2,658 irreducible k-points) on 4 vCPUs (AMD EPYC), summing to 1.8 min.", "Together these used 2.4 vCPU-hours."]}}